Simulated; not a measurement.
{"series": "Core levels of the products of the adsorption of NF3 on hydroxylated crystalline oxides", "what_changes": "the oxide", "about": "These values are gathered from the members' own records, and the series may have further members that aren't given here. A pair of members is compared in the methods that have both. The methods disagree on it if two put it in opposite orders, each by more than any stated margin, and it's otherwise too close to tell if one is within that margin. Signs are counted likewise. A percentage is null where the mean size is within the margin. Agreement between methods doesn't show that they're right.", "quantities": [{"quantity": "F 1s binding energy from the clean face's vacuum level, in eV", "methods_and_checks": ["Plane-wave PAW DFT in VASP 6.6.1, as the difference of total energies with and without a core hole, corrected on a surface for the hole's periodic images. Each functional takes the same structure, which r²SCAN+rVV10 in our DFT code relaxed, mostly from a learned potential's proposal. Each element's binding energies are tied to one measured line, so the functionals' agreement on their size shows little, and it's their changes between members that test them. The runs have a frozen core, and on our test molecules r²SCAN's 2p shifts of Al, Si, P and S were on average 6 to 7% larger than all-electron PySCF's, by up to 0.6 eV, and some metals' were off by as large a share or more. A small shift whose initial- and final-state parts nearly cancel can be off by a larger one. A member with unlike atoms of an element gives the sort that its note names. Unless the quantity names an element, that atom can be of another element from one member to the next, as the one that binds comes first. Outside metals each face has its own zero, its vacuum level, so a change of binding energy between faces includes that of their potentials, and spectra wouldn't show it as it stands. Members can differ in their site and coverage, and their own records have the known errors."], "members": [{"member": "hydroxylated anatase TiO₂(001), with 4.7 terminal OH per nm²", "note": "1s of F, bonded to 2 Ti of the surface; its sort is unchecked against measurements", "r²SCAN": 690.54, "HSE06": 690.61, "PBEsol": 690.38}, {"member": "hydroxylated wurtzite ZnO(0001), with 5.6 bridging OH per nm²", "note": "1s of F, bonded to 2 Zn of the surface; its own record has a doubt; its sort is unchecked against measurements", "r²SCAN": 686.62, "HSE06": 686.43, "PBEsol": 686.67}, {"member": "hydroxylated monoclinic ZrO₂(-111), with 4.5 bridging OH per nm²", "note": "1s of F, bonded to Zr of the surface; the mean of 2 at 688.52 and 1 at 688.76 in r²SCAN; its own record has a doubt; its sort is unchecked against measurements. At least one line's energy was slow to settle, probably as electrons drifted into a level that the hole pulls down, so every functional's value may include some or all of that transfer.", "r²SCAN": 688.6, "HSE06": 688.57, "PBEsol": 688.65}, {"member": "hydroxylated monoclinic HfO₂(-111), with 2.3 terminal OH and 2.3 bridging OH per nm²", "note": "1s of F, bonded to 3 Hf of the surface; its sort is unchecked against measurements", "r²SCAN": 690.66, "HSE06": 690.6, "PBEsol": 690.55}], "agreement": {"margin": 0.1, "all methods": {"on_each_member's_sign": {"agree": 4, "disagree": 0}, "on_each_pair's_order": {"agree": 5, "disagree": 0, "too_close_to_tell": 1}}, "HSE06 against r²SCAN": {"on_each_member's_sign": {"agree": 4, "disagree": 0}, "on_each_pair's_order": {"agree": 5, "disagree": 0, "too_close_to_tell": 1}, "mean_difference": -0.0525, "mean_absolute_difference_as_percent_of_the_mean_size": 0.0, "mean_absolute_difference_in_changes_between_members_as_percent_of_their_mean_size": 5.8}, "PBEsol against r²SCAN": {"on_each_member's_sign": {"agree": 4, "disagree": 0}, "on_each_pair's_order": {"agree": 6, "disagree": 0}, "mean_difference": -0.0425, "mean_absolute_difference_as_percent_of_the_mean_size": 0.0, "mean_absolute_difference_in_changes_between_members_as_percent_of_their_mean_size": 5.6}}}, {"quantity": "shift from free NF3's F bonded to N, in eV", "methods_and_checks": ["Plane-wave PAW DFT in VASP 6.6.1, as the difference of total energies with and without a core hole, corrected on a surface for the hole's periodic images. Each functional takes the same structure, which r²SCAN+rVV10 in our DFT code relaxed, mostly from a learned potential's proposal. Each element's binding energies are tied to one measured line, so the functionals' agreement on their size shows little, and it's their changes between members that test them. The runs have a frozen core, and on our test molecules r²SCAN's 2p shifts of Al, Si, P and S were on average 6 to 7% larger than all-electron PySCF's, by up to 0.6 eV, and some metals' were off by as large a share or more. A small shift whose initial- and final-state parts nearly cancel can be off by a larger one. A member with unlike atoms of an element gives the sort that its note names. Unless the quantity names an element, that atom can be of another element from one member to the next, as the one that binds comes first. Outside metals each face has its own zero, its vacuum level, so a change of binding energy between faces includes that of their potentials, and spectra wouldn't show it as it stands. Members can differ in their site and coverage, and their own records have the known errors."], "members": [{"member": "hydroxylated anatase TiO₂(001), with 4.7 terminal OH per nm²", "note": "1s of F, bonded to 2 Ti of the surface; counted from free NF3's F bonded to N; its sort is unchecked against measurements", "r²SCAN": -4.25, "HSE06": -4.24, "PBEsol": -4.39}, {"member": "hydroxylated wurtzite ZnO(0001), with 5.6 bridging OH per nm²", "note": "1s of F, bonded to 2 Zn of the surface; counted from free NF3's F bonded to N; its own record has a doubt; its sort is unchecked against measurements", "r²SCAN": -8.17, "HSE06": -8.42, "PBEsol": -8.1}, {"member": "hydroxylated monoclinic ZrO₂(-111), with 4.5 bridging OH per nm²", "note": "1s of F, bonded to Zr of the surface; the mean of 2 at -6.28 and 1 at -6.04 in r²SCAN; counted from free NF3's F bonded to N; its own record has a doubt; its sort is unchecked against measurements. At least one line's energy was slow to settle, probably as electrons drifted into a level that the hole pulls down, so every functional's value may include some or all of that transfer.", "r²SCAN": -6.2, "HSE06": -6.28, "PBEsol": -6.12}, {"member": "hydroxylated monoclinic HfO₂(-111), with 2.3 terminal OH and 2.3 bridging OH per nm²", "note": "1s of F, bonded to 3 Hf of the surface; counted from free NF3's F bonded to N; its sort is unchecked against measurements", "r²SCAN": -4.13, "HSE06": -4.25, "PBEsol": -4.22}], "agreement": {"margin": 0.1, "all methods": {"on_each_member's_sign": {"agree": 4, "disagree": 0}, "on_each_pair's_order": {"agree": 5, "disagree": 0, "too_close_to_tell": 1}}, "HSE06 against r²SCAN": {"on_each_member's_sign": {"agree": 4, "disagree": 0}, "on_each_pair's_order": {"agree": 5, "disagree": 0, "too_close_to_tell": 1}, "mean_difference": -0.11, "mean_absolute_difference_as_percent_of_the_mean_size": 2.0, "mean_absolute_difference_in_changes_between_members_as_percent_of_their_mean_size": 5.8}, "PBEsol against r²SCAN": {"on_each_member's_sign": {"agree": 4, "disagree": 0}, "on_each_pair's_order": {"agree": 6, "disagree": 0}, "mean_difference": -0.02, "mean_absolute_difference_as_percent_of_the_mean_size": 1.7, "mean_absolute_difference_in_changes_between_members_as_percent_of_their_mean_size": 5.8}}}, {"quantity": "shift from the substrate's own line, of a surface atom that the species has changed, in eV", "methods_and_checks": ["Plane-wave PAW DFT in VASP 6.6.1, as the difference of total energies with and without a core hole, corrected on a surface for the hole's periodic images. Each functional takes the same structure, which r²SCAN+rVV10 in our DFT code relaxed, mostly from a learned potential's proposal. Each element's binding energies are tied to one measured line, so the functionals' agreement on their size shows little, and it's their changes between members that test them. The runs have a frozen core, and on our test molecules r²SCAN's 2p shifts of Al, Si, P and S were on average 6 to 7% larger than all-electron PySCF's, by up to 0.6 eV, and some metals' were off by as large a share or more. A small shift whose initial- and final-state parts nearly cancel can be off by a larger one. A member with unlike atoms of an element gives the sort that its note names. Unless the quantity names an element, that atom can be of another element from one member to the next, as the one that binds comes first. Outside metals each face has its own zero, its vacuum level, so a change of binding energy between faces includes that of their potentials, and spectra wouldn't show it as it stands. Members can differ in their site and coverage, and their own records have the known errors."], "members": [{"member": "hydroxylated anatase TiO₂(001), with 4.7 terminal OH per nm²", "note": "2p3/2 of surface Ti bonded to 4 O, and to 2 F of the species; the mean of 1 at 0.16 and 1 at 0.48 in r²SCAN; its own record has a doubt; its sort is unchecked against measurements. At least one line's energy was slow to settle, probably as electrons drifted into a level that the hole pulls down, so every functional's value may include some or all of that transfer.", "PBEsol": 0.3}, {"member": "hydroxylated wurtzite ZnO(0001), with 5.6 bridging OH per nm²", "note": "2p3/2 of surface Zn bonded to 3 O, and to F of the species; the mean of 1 at 0.20 and 2 at 0.35 in r²SCAN; its own record has a doubt; its sort is unchecked against measurements. Its polar slab has a field that, by a PBEsol test of one ending, lowers the top's lines against the substrate's own by roughly 0.2 eV, which can be most of a shift.", "r²SCAN": 0.3, "HSE06": 0.36, "PBEsol": 0.24}, {"member": "hydroxylated monoclinic ZrO₂(-111), with 4.5 bridging OH per nm²", "note": "3d5/2 of surface Zr bonded to 6 O, and to F of the species; its sort is unchecked against measurements", "r²SCAN": 0.25, "HSE06": 0.28, "PBEsol": 0.24}, {"member": "hydroxylated monoclinic HfO₂(-111), with 2.3 terminal OH and 2.3 bridging OH per nm²", "note": "4f7/2 of surface Hf bonded to 6 O, and to F of the species; the mean of 2 at 0.04 and 1 at 0.53 in r²SCAN; its sort is unchecked against measurements", "r²SCAN": 0.2, "HSE06": 0.22, "PBEsol": 0.2}]}]}